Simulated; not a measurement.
{"formula": "GaAl2As3", "space_group": "Cc", "property": "point defect", "of": {"defect": "Si on Al's site", "site": ["Al", "4a", 0.0001, 0.2499, 0.4999]}, "method": {"name": "r²SCAN supercell at one k-point, searched from several starting structures in PBEsol, corrected for its size, and set against HSE06's band edges", "program": "VASP 6.6.1, with our DFT code for the band edges and the permittivity, and pydefect 0.10.1 for the correction", "known_error": "Twenty donors' levels were 0.15 eV from measured ones on average, but the seven deeper than 0.1 eV were 0.4 off and the worst 1.4; formation energies were 0.5 eV off for Schottky and Frenkel pairs, nearly all in halides, and a like calculation of neutral oxygen vacancies was 0.8 eV off."}, "notes": ["The remaining notes are on the crystal's structure and ground state.", "The gap in r²SCAN is typically 20 to 30% too narrow, by our tests."], "caution": "Some of these results are doubtful; see the notes after them.", "values": {"host_band_gap_eV": 2.08, "stable_charges": [1, -1], "further_charges_may_be_stable": true, "transition_levels": [{"charges": "+1/-1", "above_valence_band_eV": 2.03, "below_conduction_band_eV": 0.05}], "formation_energy_with_fermi_level_at_valence_band_top_eV": {"+1": -0.62, "-1": 3.44}, "formation_energy_with_fermi_level_in_mid_gap_eV": 0.42, "growth_for_these_energies": {"favours_the_defect": "most", "chemical_potentials_from_elements_at_0_K_eV": {"Si": 0.0, "Al": -1.0}, "in_equilibrium_with": ["solid AlAs from the Materials Project", "solid SiAs (structure by analogy)"]}}, "structure": {"cell": {"a": 6.948, "b": 12.043, "c": 6.948, "beta": 109.41}, "sites": [["Ga", "4a", 0, 0.0831, 0], ["Al", "4a", 0.0001, 0.2499, 0.4999], ["Al", "4a", 0.4993, 0.0834, 0.4999], ["As", "4a", 0.3745, 0.4166, 0.1248], ["As", "4a", 0.3749, 0.2501, 0.6251], ["As", "4a", 0.3752, 0.0834, 0.125]], "relaxed_in": "r²SCAN", "starting_structure": "a calculated one from the Alexandria database"}, "ground_state": {"method": "r²SCAN", "program": "our DFT code", "energy_above_hull_meV_per_atom": 3, "magnetic_order": "none"}, "notes_on_the_results": {"notes": ["Charges from +1 to −1 were calculated, in a supercell of 48 atoms whose images lie 10.6 Å apart. There, at one mean-value k-point, away from Γ, VASP relaxed 13 defect structures with PBEsol, and then, with r²SCAN, the best at each charge that the defect held. A relaxation stops, often at its first step in the second functional, once it is predicted to gain under 4 meV more in the first or 8 meV in the second, and that gain is counted. One that runs out of steps may have up to 50 meV left. The size correction (after Kumagai and Oba) uses a static permittivity of 11.2. Of two sites it is on the one that is lowest at a charge of +1, by 0.00 eV in PBEsol. Its other charges were started only there, and on another site its levels may differ.", "Aligned by the mean electrostatic potential, HSE06's valence-band top lies 0.21 eV below r²SCAN's, and its conduction-band bottom 0.08 eV above r²SCAN's, whose gap is 1.79 eV with the supercell's settings. Unless it is said below, a deep level stays put while those edges move, so its depth changes by that edge's shift.", "The level (+1/−1) takes more than one electron at once, but there the charge 0 lies 0.01 eV higher by a hydrogen-like estimate, so near that a negative U isn't shown.", "At a charge of +1, it has 4 As at 2.40 Å, where Al had 4 As at 2.46 Å. At a charge of −1, it has 3 As at 2.41 Å and 1 Al at 2.85 Å, where Al had 4 As at 2.46 Å (of which 1 As is now 3.59 Å away), and lies 1.4 Å off the site.", "These energies put the crystal 3 meV per atom above its competing phases of other formulas, which is within the functional's error, so it is taken as level with them, which narrows the chemical potentials' range or fixes them.", "With the Fermi level less than 0.62 eV above the valence-band top its energy is below zero, so it would form until it had pushed the Fermi level back.", "The level (+1/−1) lies so near the conduction-band bottom that the charge −1 may not be stable. Only the nearest neighbours are listed, so longer bonds may be left out."]}, "run_times": {"this_property": ["Our DFT code, r²SCAN single point (12 atoms, 36 k-points): 12 s on 4 vCPUs (AMD EPYC).", "Our DFT code, HSE06 single point with band energies (12 atoms, 36 k-points, bands at 1 k-point): 69 s on 16 vCPUs (AMD EPYC).", "Our DFT code, r²SCAN single point with band energies (12 atoms, 80 k-points, bands at 4 k-points): 15 s on 4 vCPUs (AMD EPYC).", "Our DFT code, r²SCAN DFPT Γ-point phonons, permittivity and Born charges with their ground state (12 atoms, 4×4×4 k-mesh, 6×6×6 k-mesh for the density and further k-points of its own for the field's response): 83 s on 16 vCPUs (AMD EPYC).", "pydefect, finite-size charge corrections, 12 runs: 2 to 3 s each on 4 vCPUs, summing to 25 s.", "Its runs, timed or not, include those on the perfect crystal, and any on an element, but not those behind its hull of competing phases."]}}